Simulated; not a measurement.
{"formula": "Ca2CoTaO6", "space_group": "P2_1/m", "property": "effective masses", "method": {"name": "r²SCAN+U without spin–orbit coupling or phonons, as the bare bands' conductivity masses, averaged over each edge's carriers at 300 K", "program": "The DFT code and BoltzTraP2 26.3.1"}, "notes": ["A carrier's mass is the harmonic mean over directions.", "The distance to the next band is the least at one k-point, among the states within 0.1 eV of the edge.", "The moments are held in their order, which a real crystal may have lost at 300 K. Another order, even of nearly the same energy, can halve or double a heavy mass.", "These masses can depend strongly on the U, and with the same U two codes differed by a quarter in one of our tests. Real carriers in such a crystal may hop as small polarons, which are left out.", "The remaining notes are on the crystal's structure and ground state.", "In our tests on oxides, the gap in r²SCAN with a U missed measured ones by 0.5 eV on average, and was about as often too wide as too narrow.", "r²SCAN+U can choose the wrong magnetic order, or give one to a crystal that really has none."], "caution": "Some of these results are doubtful; see the notes after them.", "values": {"electron_mass_mₑ": 25, "electron_masses_by_direction_mₑ": {"along b": 20, "at 15° from c": 25, "at 15° from the normal to the bc plane": 32}, "electron_density_of_states_mass_mₑ": 29, "effective_density_of_conduction_states_at_300_K_per_cm3": 4e+21, "distance_to_the_next_conduction_band_of_its_spin_eV": 0.0, "hole_mass_mₑ": 1.8, "hole_masses_by_direction_mₑ": {"along b": 0.72, "at 11° from c": 5.1, "at 11° from the normal to the bc plane": 10}, "hole_density_of_states_mass_mₑ": 6.2, "effective_density_of_valence_states_at_300_K_per_cm3": 3.8e+20, "distance_to_the_next_valence_band_of_its_spin_eV": 0.0}, "structure": {"cell": {"a": 5.438, "b": 7.618, "c": 5.608, "beta": 90.27}, "sites": [["Ca", "2e", 0.0138, 0.25, 0.4364], ["Ca", "2e", 0.4869, 0.25, 0.9572], ["Co", "2a", 0, 0, 0], ["Ta", "2d", 0.5, 0, 0.5], ["O", "2e", 0.5963, 0.25, 0.5302], ["O", "2e", 0.9188, 0.25, 0.0206], ["O", "4f", 0.2102, 0.0454, 0.6991], ["O", "4f", 0.3027, 0.0491, 0.212]], "relaxed_in": "r²SCAN+U (U = 2.3 eV on Co)", "starting_structure": "a calculated one from the Materials Project"}, "ground_state": {"method": "r²SCAN+U", "program": "dft", "energy_above_hull_meV_per_atom": 37, "magnetic_order": "antiferromagnetic", "kind_of_order_is_decided_in_this_method": false}, "notes_on_the_results": {"notes": ["Two bands of one spin meet at the valence top, to within 5 meV.", "The magnetic cell is twice as large as the crystal's primitive cell. That folds the bands, so the next band can be the same one, brought from another wavevector."], "on_the_method": {"known_error": "We have no test on magnets or on bands as narrow as its electrons', whose masses depend strongly on the functional and the U, and whose real carriers often hop as small polarons."}}, "run_times": {"this_property": ["r²SCAN+U single point with band energies, 9 runs (40 atoms, 90 k-points, spin-polarised): from 37 s (bands at 1 k-point) to 4.2 min (bands at 272 k-points) on 16 vCPUs (AMD EPYC), summing to 23 min.", "BoltzTraP2, band interpolation and Boltzmann transport (40 atoms, 22 bands, 787 irreducible k-points): 40 s on 4 vCPUs (AMD EPYC).", "Together these used 6.1 vCPU-hours."]}}